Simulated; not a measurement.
{"formula": "Li4RuTcO6", "space_group": "C2", "property": "relaxed structure and formation energy", "method": {"name": "r²SCAN", "program": "dft", "known_error": "On oxides and halides in our tests, it missed measured formation enthalpies by 0.07 eV per atom and volumes by 1% on average. Its competing phases and elements may have used any of our builds. Put on one zero, their energies agreed within 0.13 meV per atom in nine of ten, but about one magnetic run in fifty ended in another state."}, "notes": ["A learned potential took the relaxation's first steps, and DFT finished it. No distortion of lower symmetry was looked for, except any that an order of spins or orbitals brings, so the crystal may be unstable against one.", "The hull is built from a list of measured and predicted phases of these elements, in the same method. Most of those were relaxed by a learned potential and then loosely by DFT, which in a few left the potential's cell as it was.", "In our tests the cohesive energies of 22 transition metals missed by 0.4 eV per atom on average, and a compound carries its elements' errors in proportion.", "The density takes Tc's mass number as 98.", "A label such as Li1 counts that element's sites, in the structure's order.", "The formation energy is relative to bcc Li, hcp Ru, hcp Tc and O₂ molecules.", "Our list of phases has no other structure of this formula, so none was compared.", "Technetium has no stable isotope, so this crystal is radioactive.", "Its gap is called direct or indirect in the zone of the magnetic cell, which is twice as large as the crystal's primitive cell and folds its bands.", "The calculation leaves out spin–orbit coupling, which is strong on Ru, and can change or remove the moments, and with them the order and any gap.", "r²SCAN can choose the wrong magnetic order, or give one to a crystal that really has none."], "caution": "Some of these results are doubtful; see the notes after them.", "structure": {"cell": {"a": 5.156, "b": 8.41, "c": 5.201, "beta": 110.01}, "sites": [["Li", "2a", 0, 0, 0], ["Li", "2a", 0, 0.3312, 0], ["Li", "2a", 0, 0.6603, 0], ["Li", "2b", 0, 0.4973, 0.5], ["Ru", "2b", 0, 0.1505, 0.5], ["Tc", "2b", 0, 0.8448, 0.5], ["O", "4c", 0.2447, 0.6699, 0.7242], ["O", "4c", 0.25, 0.4959, 0.2389], ["O", "4c", 0.251, 0.3243, 0.7248]], "relaxed_in": "r²SCAN", "before_relaxation": {"source": "a calculated one from the Open Quantum Materials Database", "space_group": "C2", "cell": {"a": 5.102, "b": 8.436, "c": 5.162, "beta": 109.23}, "sites": [["Li", "2a", 0, 0, 0], ["Li", "2a", 0, 0.3249, 0], ["Li", "2a", 0, 0.659, 0], ["Li", "2b", 0, 0.4965, 0.5], ["Ru", "2b", 0, 0.1458, 0.5], ["Tc", "2b", 0, 0.8454, 0.5], ["O", "4c", 0.2404, 0.6677, 0.7312], ["O", "4c", 0.2454, 0.4919, 0.2363], ["O", "4c", 0.2493, 0.3229, 0.7291]]}}, "values": {"formation_energy_eV_per_atom": -1.862, "energy_above_hull_meV_per_atom": 6, "cohesive_energy_eV_per_atom": 4.85, "band_gap_eV": 0.6, "gap_is_direct": false, "least_direct_gap_eV": 0.63, "density_g_per_cm3": 5.06, "volume_Å3_per_atom": 8.83, "magnetic_order": "antiferromagnetic", "kind_of_order_is_decided_in_this_method": true, "net_moment_μB_per_formula_unit": 0.0, "dimensions_of_bonding": 3, "is_polar": true, "nearest_neighbours_Å": {"Tc–O": 1.98, "Li–O": 2.0, "Ru–O": 2.0}, "neighbours": {"Li1, Li2 and Li3": "6 O at 2.00 to 2.24 Å [LiO₆ octahedron, uneven bonds, angles 83 to 99°]", "Li4": "6 O (2 at 2.01, 2 at 2.03 and 2 at 2.17 Å) [LiO₆ octahedron]", "Ru": "6 O (2 at 2.00 and 4 at 2.04 Å) and 1 Tc at 2.57 Å [RuO₆ octahedron, angles 82 to 99°]", "Tc": "6 O (2 at 1.98, 2 at 2.02 and 2 at 2.03 Å) and 1 Ru at 2.57 Å [TcO₆ octahedron, angles 83 to 100°]", "O1 and O3": "4 Li at 2.01 to 2.24 Å, 1 Tc at 2.02 to 2.03 Å and 1 Ru at 2.04 Å", "O2": "1 Tc at 1.98 Å, 1 Ru at 2.00 Å and 4 Li at 2.00 to 2.17 Å"}, "shortest_distances_of_other_pairs_Å": {"Li–Li": 2.77, "Li–Tc": 2.88, "Li–Ru": 2.88}, "lowest_mixture_of_other_formulas": [{"formula": "Li2RuO3", "space_group": "C2/m", "share_of_atoms": 0.5, "formation_energy_eV_per_atom": -1.718, "structure_is_from": "OQMD"}, {"formula": "Li2TcO3", "space_group": "C2/m", "share_of_atoms": 0.5, "formation_energy_eV_per_atom": -2.017, "structure_is_from": "our own calculations"}], "energy_above_that_mixture_meV_per_atom": 6}, "notes_on_the_results": {"notes": ["The lowest orders that were compared lie within 1 meV per magnetic atom of each other, so in this method the crystal would order only below about 10 K, if at all, unless other pairs of spins couple more strongly.", "Through their 6 O, Li1 to Li3 each share edges with 8 Li, 2 Ru and 2 Tc, and corners with 2 Li (Li–O–Li 172 to 178°), 2 Ru and 2 Tc. Through its 6 O, Li4 shares edges with 6 Li, 3 Ru and 3 Tc, and corners with 6 Li (Li–O–Li 172 to 178°). Through its 6 O, Ru shares edges with 9 Li and 3 Tc, and corners with 6 Li. Through its 6 O, Tc shares edges with 9 Li and 3 Ru, and corners with 6 Li.", "The relaxed crystal is itself among the listed phases, one from OQMD.", "In its magnetic order, a distortion strains the crystal by up to 0.3% and shifts atoms by up to 0.03 Å, which is averaged out in the structure that is given. Before that averaging, Ru has 6 O at 1.98 to 2.05 Å.", "Without a U, the gap in r²SCAN of a compound with moments on an open d shell can be several times too narrow."]}, "run_times": {"relaxation_and_ground_state": ["The learned potential PET-MAD, first guess at the structure, which DFT may not use (12 atoms): 11 s on 4 vCPUs (AMD EPYC).", "r²SCAN single point, 7 runs (12 atoms): from 15 s (100 k-points, spin-polarised) to 39 s (192 k-points, spin-polarised, light settings) on 4 vCPUs, summing to 2.7 min.", "r²SCAN single point, 16 runs (spin-polarised): from 5 s (24 atoms, 96 k-points, light settings) to 33 s (24 atoms, 224 k-points) on 16 vCPUs, summing to 3.8 min.", "r²SCAN relaxation (12 atoms, 180 k-points, spin-polarised, 12 steps): 2.2 min on 16 vCPUs (AMD EPYC).", "r²SCAN relaxation, 3 runs: from 13 s (12 atoms, 392 k-points, 3 steps) to 39 s (24 atoms, 108 k-points, spin-polarised, 9 steps) on 16 vCPUs, summing to 73 s.", "r²SCAN single point with band energies, 2 runs (24 atoms, 224 k-points, spin-polarised): 48 s (bands at 45 k-points) and 83 s (bands at 348 k-points) on 16 vCPUs (AMD EPYC).", "Together these used 2.7 vCPU-hours."]}}